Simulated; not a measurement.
{"formula": "CuGa2AsSe2", "space_group": "I-4m2", "property": "point defect", "of": {"defect": "As on Se's site"}, "method": {"name": "HSE06 supercell at one k-point, with the atoms held where r²SCAN left them after a search in PBEsol, and corrected for its size", "program": "VASP 6.6.1, with our DFT code for the band gap and the permittivities, our DFT code for the step to the valence-band top, and pydefect 0.10.1 for the correction", "known_error": "This sort of defect wasn't checked systematically, but donors' levels deeper than 0.1 eV were 0.3 eV from measured ones on average, and anion vacancies' 0.5 eV; it binds localised holes less deeply than our study in r²SCAN, by up to 2 eV in the widest gaps. Any check of this hybrid's levels against measurement, here or in the notes, used r²SCAN's step from the supercell's highest filled level to the valence-band top. None was repeated with the hybrid's own step, which is used here. That step is calculated in our DFT code, and is taken to be the same in VASP."}, "notes": ["Only the nearest neighbours are listed, so longer bonds may be left out.", "The remaining notes are on the crystal's structure and ground state.", "r²SCAN puts Cu's and Ag's filled d levels too high, so such a compound's gap is typically 0.6 to 1.1 eV too narrow, and can close."], "caution": "Some of these results are doubtful; see the notes after them.", "structure": {"cell": {"a": 3.963, "c": 16.921}, "sites": [["Cu", "2a", 0, 0, 0], ["Ga", "4e", 0, 0, 0.3337], ["As", "2c", 0, 0.5, 0.25], ["Se", "4f", 0, 0.5, 0.5803]], "relaxed_in": "r²SCAN", "starting_structure": "a calculated one, made by putting other elements into a structure from the Materials Project or the Crystallography Open Database and relaxing it with the learned potential PET-OMat"}, "values": {"host_band_gap_eV": 0.89, "stable_charges": [0, -1], "further_charges_may_be_stable": true, "transition_levels": [{"charges": "0/-1", "above_valence_band_eV": 0.52, "below_conduction_band_eV": 0.37}]}, "ground_state": {"method": "r²SCAN", "program": "our DFT code", "energy_above_hull_meV_per_atom": 12, "magnetic_order": "none"}, "notes_on_the_results": {"notes": ["Charges from +1 to −1 were calculated, in a supercell of 54 atoms whose images lie 11.9 Å apart. There, at one mean-value k-point, away from Γ, VASP relaxed seven defect structures with PBEsol, and then, with r²SCAN, the best at each charge that the defect held. A relaxation stops, often at its first step in the second functional, once it is predicted to gain under 4 meV more in the first or 8 meV in the second, and that gain is counted. One that runs out of steps may have up to 50 meV left. The size correction (after Kumagai and Oba) uses a static permittivity of 11.2 to 12.2 by axis, from our DFT code's perturbation theory with r²SCAN. That functional gives this crystal a direct gap of only 0.19 eV, so the permittivity is a rough one, from a coarse k-mesh that avoids the points of high symmetry.", "VASP then ran HSE06 on three of the defect's structures and on the perfect cell, with the atoms held. Those are the states that were stable in r²SCAN or might become so, and the hybrid hasn't tested any other charge. The valence-band top is the perfect cell's highest level, moved by HSE06's own step from its k-point to the true top, and the gap of 0.9 eV is HSE06's by our DFT code. The step from the perfect cell's highest filled level to the valence-band top is 0.19 eV, by two HSE06 runs in our DFT code on r²SCAN's structures: the perfect supercell at its one k-point, and the crystal's own cell on a k-mesh. Having only one k-point shifts that level, usually downwards through the exact exchange, and counting the step from it cancels that error.", "As the Fermi level rises through the gap, the defect's charge goes from 0 to −1. (0/−1) lies 0.52 eV above the valence-band top and 0.37 eV below the conduction-band bottom. No positive state was found to be stable in the gap (but no starting structure put a second hole into the first one's distortion).", "Counting from the valence-band top, the study from r²SCAN's energies, in the same gap, has (0/−1) at 0.47 eV. That study's energy at a charge of 0 isn't plain r²SCAN's, whose self-interaction tends to spread a carrier. The trapped hole's energy is taken from its orbital, as calculated in the same structure without that carrier.", "At a charge of −1, it has 2 Cu at 2.33 Å and 2 Ga at 2.39 Å, where Se had 2 Cu at 2.40 Å and 2 Ga at 2.46 Å. At a charge of 0, with one unpaired electron and 61% of the atoms' spin on one As and two Cu, it has 2 Cu at 2.31 to 2.39 Å and 2 Ga at 2.42 Å, where Se had 2 Cu at 2.40 Å and 2 Ga at 2.46 Å.", "With self-interaction taken out, the study in r²SCAN traps a hole 0.47 eV from the valence-band top, at a charge of 0. Methods can differ by half an eV or more on such a carrier, even on one structure."]}, "run_times": {"this_property": ["Our DFT code, r²SCAN single point (6 atoms, 64 k-points): 6 s on 4 vCPUs (AMD EPYC).", "Our DFT code, HSE06 single point with band energies, 2 runs (6 atoms, 147 k-points): 45 s (bands at 1 k-point) and 72 s (bands at 3 k-points) on 16 vCPUs (AMD EPYC).", "Our DFT code, HSE06 single point (6 atoms, 147 k-points): 40 s on 16 vCPUs (AMD EPYC).", "Our DFT code, r²SCAN single point with band energies (6 atoms, 144 k-points, bands at 4 k-points): 8 s on 4 vCPUs (AMD EPYC).", "Our DFT code, r²SCAN DFPT permittivity and Born charges with their ground state (6 atoms, 64 k-points): 4.4 min on 4 vCPUs (AMD EPYC).", "Our DFT code, r²SCAN DFPT Γ-point phonons with their ground state (6 atoms, 64 k-points): 14 min on 4 vCPUs (AMD EPYC).", "pydefect, finite-size charge corrections, 13 runs: 2 to 4 s each on 4 vCPUs, summing to 29 s.", "Our DFT code, HSE06 single point of the perfect supercell for the step to the valence-band top (54 atoms, 1 k-point): 14 s on 16 vCPUs (Intel Xeon).", "Our DFT code, HSE06 single point with band edges for the step to the valence-band top (6 atoms, 147 k-points): 9 s on 16 vCPUs (Intel Xeon).", "Its runs, timed or not, include those on the perfect crystal, and the semilocal search for the defect's structures."]}}